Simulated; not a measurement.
{"formula": "Rb4IrO6", "space_group": "R-3c", "property": "magnetic ground state among collinear orders", "method": {"name": "r²SCAN", "program": "The DFT code, and the DFT code for spin–orbit coupling, in r²SCAN's locally collinear form", "known_error": "On oxides and halides that come out as metals without a U in our tests, it told rightly whether a magnet has a net moment or is an antiferromagnet in 25 of 44, and gave moments to 32 of 38 that have no magnetic order. Its competing phases and elements may have used any of our builds. Put on one zero, their energies agreed within 0.13 meV per atom in nine of ten, but about one magnetic run in fifty ended in another state."}, "notes": ["The moments are spins alone, and a site's is that within a sphere whose radius is about 0.4 of its atom's shortest bond. That holds only a third to three quarters of a 4d or 5d ion's spin.", "The values with spin–orbit coupling rest on a further run, with no atom moved and the spins started along c. All the others leave it out.", "The polarisation is averaged over about 0.1 eV.", "The ground state's two gaps alone don't show whether spin–orbit coupling has inverted the bands.", "Without a U, r²SCAN can turn an insulating oxide or halide with moments into a metal.", "The magnetic orders were compared without spin–orbit coupling, which is strong on Ir, and can change which is lowest.", "r²SCAN can give a metal moments that are too large, or that the real one lacks, and can choose the wrong order."], "caution": "Some of these results are doubtful; see the notes after them.", "structure": {"cell": {"a": 10.463, "c": 13.44}, "sites": [["Rb", "6a", 0, 0, 0.25], ["Rb", "18e", 0.3574, 0, 0.25], ["Ir", "6b", 0, 0, 0], ["O", "36f", 0.0146, 0.1535, 0.4188]], "relaxed_in": "r²SCAN", "starting_structure": "a calculated one from the Alexandria database"}, "values": {"magnetic_order": "ferromagnetic", "kind_of_order_is_decided_in_this_method": false, "net_moment_μB_per_formula_unit": 1.0, "magnetisation_T": 0.055, "site_moments_μB": {"Ir": 0.31, "O": [0.22, -0.22]}, "spin_polarisation_at_fermi_level_percent": 99, "whole_band_gap_of_the_insulating_spin_eV": 0.73, "with_spin_orbit": {"sizes_of_spin_moments_μB": {"Ir": 0.08, "O": {"from": 0.05, "to": 0.22}}, "net_spin_moment_μB_per_formula_unit": 0.17}, "without_it_on_the_same_k_points": {"sizes_of_spin_moments_μB": {"Ir": 0.31, "O": 0.23}, "net_spin_moment_μB_per_formula_unit": 1.0}, "list_of_orders": [{"order": "parallel spins", "energy_meV_per_magnetic_atom": 0}, {"order": "spins opposed in half of the Ir–Ir pairs at 6.44 Å and all at 6.45 Å", "energy_meV_per_magnetic_atom": 0.7}, {"order": "spins opposed in all of the Ir–Ir pairs at 6.44 Å and none at 6.45 Å", "energy_meV_per_magnetic_atom": 0.8}, {"order": "spins opposed in none of the Ir–Ir pairs at 6.44 Å and all at 6.45 Å", "energy_meV_per_magnetic_atom": 4.7}]}, "ground_state": {"method": "r²SCAN", "program": "The DFT code, and the DFT code for spin–orbit coupling, in r²SCAN's locally collinear form", "energy_above_hull_meV_per_atom": 22}, "notes_on_the_results": {"notes": ["By their coarse meshes of k-points, the list's energies can be several meV off.", "The magnetic order is undecided, since the lowest states are too close to rank with confidence. One of them has opposed spins and no net moment, and the values are for another.", "This is the lowest state found from 14 collinear starts. The list's distances and energies, per Ir, are from rougher runs with fewer k-points, on one structure close to the final one. With the two compared states relaxed and with the full k-points, the best other state lies 0.7 meV per Ir higher. The list leaves out further states, from +5.0 up.", "Parallel spins gain 13.6 meV per Ir on leaving the crystal's symmetry, under which the electrons share a degenerate level's orbitals equally. That comes from filling some of those orbitals rather than others, together with the distortion, and mostly from the filling if the atoms hardly move.", "A distortion to a lower symmetry strains the crystal by up to 0.5% and shifts atoms by up to 0.04 Å, which is averaged out in the structure that is given. Before that averaging, Ir has 6 O (2 at 1.86 and 4 at 1.89 Å).", "The ground state's Fermi level lies about 0.2 eV above a gap of about 0.3 eV, with 2 electrons between them for every 22 atoms. It is a half-metal, with its gap in the minority spin.", "The run with the coupling has a gap of 0.17 eV, and the ground state has none without it, where one under 0.05 eV counts as none. The run with the coupling was started afresh, and also from larger moments. The starts ended within 0.1 meV per atom of each other, and the first is given. With the coupling, single spins ended up to 82° from their starting order and axis, so its changes include that.", "With spin–orbit coupling, Ir's spin density can point many ways within each atom, and r²SCAN has no unique form for that. The run with it takes the locally collinear form, which follows the spin's direction at each point. The gap and Ir's spin can depend strongly on that choice, and on the code. The projected form, which is the DFT code's default and takes only the spin along one axis, tends to give narrower gaps, and the multicollinear form wider ones. None is known to be the most accurate.", "The integral of the spin density's size, whatever its direction, is 1.83 μB per formula unit with the coupling and 2.19 without it."]}}